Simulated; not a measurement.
{"formula": "Pd3Ga", "space_group": "I4/mcm", "property": "electric field gradients and quadrupole couplings", "method": {"name": "r²SCAN", "program": "our DFT code", "known_error": "In our tests on 74 crystals, 83 quadrupole couplings of various elements lay typically 10% from the measured ones, and within 25% four times in five, though small ones can be far off."}, "notes": ["The gradients are for atoms at rest. Vzz is the tensor's principal value of largest size. A coupling is the size of eQVzz/h, for the isotope's tabulated quadrupole moment Q (Stone, IAEA, INDC(NDS)-0833, 2021). A site's number counts its element's sites in the structure's order."], "caution": "Some of these results are doubtful; see the notes after them.", "values": {"sites": {"Pd1": {"Vzz_1e21_V_per_m2": -6.99, "asymmetry": 0.0, "isotope": "105Pd", "quadrupole_coupling_size_MHz": 112, "highest_NQR_line_MHz": 33.5}, "Pd2": {"Vzz_1e21_V_per_m2": 3.91, "asymmetry": 0.86, "isotope": "105Pd", "quadrupole_coupling_size_MHz": 62.4, "highest_NQR_line_MHz": 16.9}, "Ga": {"Vzz_1e21_V_per_m2": -4.44, "asymmetry": 0.0, "Vzz_axis": "along c", "isotope": "69Ga", "quadrupole_coupling_size_MHz": 18.3, "highest_NQR_line_MHz": 9.17}}}, "structure": {"cell": {"a": 5.368, "c": 8.188}, "sites": [["Pd", "4a", 0, 0, 0.25], ["Pd", "8h", 0.1938, 0.6938, 0], ["Ga", "4b", 0, 0.5, 0.25]], "relaxed_in": "r²SCAN", "starting_structure": "a calculated one from the Alexandria database"}, "ground_state": {"method": "r²SCAN", "program": "our DFT code", "energy_above_hull_meV_per_atom": 15, "magnetic_order": "none"}, "notes_on_the_results": {"notes": ["By Löwdin's projections, Ga's p orbital along the axis of Vzz holds 0.74 electrons, and the two across it 0.68 each on average. These counts move charge from anions to cations, so they compare only between sites with like neighbours, and to about 0.03 electron. In our tests an imbalance of under 0.2 electron followed the gradient poorly.", "The gradient at Pd1 and Pd2 is what is left of large parts that cancel. In our repeats of gradients over 0.3 × 10²¹ V/m² that passed our other checks, our DFT code's and VASP's sizes differed by over a quarter at 3 of 36 sites of Pd and 12 of 55 of Pt.", "At Pd1 and Pd2, a coarser mesh of k-points may change the gradient by up to a quarter, or by 0.04 × 10²¹ V/m² where it is small.", "Where the asymmetry is near 1, Vzz's sign and axis say little."]}, "run_times": {"this_property": ["Our DFT code, r²SCAN single point with electric field gradients (8 atoms, 15×15×15 k-mesh): 13 s on 16 vCPUs (AMD EPYC).", "Our DFT code, r²SCAN single point with electric field gradients (8 atoms, 12×12×12 k-mesh): 13 s on 4 vCPUs (AMD EPYC).", "Our DFT code, r²SCAN single point (8 atoms, 9×9×9 k-mesh): 18 s on 4 vCPUs (AMD EPYC).", "Together these used 5.5 vCPU-minutes."]}}